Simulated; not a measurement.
{"formula": "NaCaF4", "space_group": "C2/m", "property": "magnetic ground state among collinear orders", "method": {"name": "r²SCAN", "program": "dft", "known_error": "On insulators without a U in our tests, it told rightly whether a magnet has a net moment or is an antiferromagnet in 124 of 135, missed measured ordered moments by 0.4 μB on average, and gave an order to 9 of 22 that really have none. Its competing phases and elements may have used any of our builds. Put on one zero, their energies agreed within 0.13 meV per atom in nine of ten, but about one magnetic run in fifty ended in another state."}, "notes": ["The moments are spins alone, and a site's is that within a sphere whose radius is about 0.4 of its atom's shortest bond.", "A label such as F1 counts that element's sites, in the structure's order.", "Where the moments lie on non-metals, the gap in r²SCAN can be far narrower than a hybrid functional's."], "caution": "Some of these results are doubtful; see the notes after them.", "values": {"magnetic_order": "ferromagnetic", "kind_of_order_is_decided_in_this_method": false, "net_moment_μB_per_formula_unit": 1.0, "magnetisation_T": 0.15, "site_moments_μB": {"F1": 0.05, "F2": 0.45}, "list_of_orders": [{"order": "spins opposed in half of the F2–F2 pairs at 2.85 Å and none at 4.85 Å", "energy_meV_per_magnetic_atom": -1.1}, {"order": "parallel spins", "energy_meV_per_magnetic_atom": 0}, {"order": "spins opposed in none of the F2–F2 pairs at 2.85 Å and all at 4.85 Å", "energy_meV_per_magnetic_atom": 0.1}, {"order": "spins opposed in all of the F2–F2 pairs at 2.85 Å and none at 4.85 Å", "energy_meV_per_magnetic_atom": 0.1}]}, "structure": {"cell": {"a": 6.407, "b": 4.011, "c": 6.201, "beta": 101.52}, "sites": [["Na", "2a", 0, 0, 0], ["Ca", "2d", 0, 0.5, 0.5], ["F", "4i", 0.1386, 0, 0.3715], ["F", "4i", 0.3941, 0, 0.1025]], "relaxed_in": "r²SCAN", "starting_structure": "a calculated one from the Alexandria database"}, "ground_state": {"method": "r²SCAN", "program": "dft", "energy_above_hull_meV_per_atom": 45}, "notes_on_the_results": {"notes": ["By their coarse meshes of k-points, the list's energies can be several meV off.", "The magnetic order is undecided, since the lowest states are too close to rank with confidence. One of them has opposed spins and no net moment, and the values are for another.", "No state is clearly lower than this one, of those found from 13 collinear starts. The list's distances and energies, per magnetic atom, are from rougher runs with fewer k-points, on the structure relaxed from parallel spins. With the full k-points, and relaxed only where that promised a gain, the best other state lies 0.1 meV per magnetic atom lower. That is so slight that parallel spins are shown by convention. In the rougher runs, an opposed order at +0.2 meV per magnetic atom has a gap in r²SCAN that is 0.31 eV wider than parallel spins'. The list leaves out further states, from +0.1 up. The atoms that count as magnetic here are half of the F."]}}